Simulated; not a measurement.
{"fragment": "SiIOC(CH3)(CHC(CH3)(O))", "formula": "SiC5H7O2I", "face": "CoSi(100)", "about": "Part of a network of reactions for the thermal atomic layer deposition of CoSi on itself. The slab was cut from the crystal at rev-vdW-DF2's lattice (a = 4.419 Å), and is 7.5 Å thick, with its lowest 50% of atoms held and Co and Si outermost. In rev-vdW-DF2 it had the lowest surface energy, by only 1 to 3%, of 29 endings of 6 low-index faces that aren't polar, each in its smallest cell, at chemical potentials midway between those of the film's equilibria with its two neighbouring solids. In rev-vdW-DF2's tests of this slab with Cl, CO and an adatom, a finer k-mesh than the energies' moved an energy of adsorption by up to 0.008 eV (0.5%), a wider cell (where the site was the same) by 0.005 eV (0.3%), and more held layers by 0.01 eV (0.7%), where the percentages are of those energies' mean size. The clean slab has no moment in rev-vdW-DF2, but r²SCAN+rVV10 has a magnetic state that is 20 meV an atom lower, which isn't used.", "method": "Plane-wave PAW DFT. rev-vdW-DF2 made the structures and vibrations, from starts that learned potentials proposed, and r²SCAN+rVV10, optB88-vdW and RPBE are single points on those structures. optB88-vdW is close kin to rev-vdW-DF2, so their agreement shows little, and RPBE has no dispersion, so it binds large fragments too weakly. A star marks what is adsorbed. Each fragment is alone in its cell on a clean face, where a film that grows is crowded and rough. Energies are electronic, with no zero-point energy unless they say so. The slab is Co48Si48, with its lowest 48 atoms held, in a cell of 1.17 nm² by 25 Å, with a dipole correction. Its k-mesh is 2×2 shifted for structures and 3×3 for energies, which are extrapolated from a Gaussian smearing of 0.2 eV. Each energy had a search for lower electronic states. rev-vdW-DF2's also tested for a magnet, and the other methods have spin only where it found one. Free molecules and solids were relaxed in rev-vdW-DF2 too, in cells and meshes of their own, and each method has one cutoff for them and the slab. Atoms count as bonded within 1.22 times the sum of their covalent radii plus 0.1 Å, and hollows of different stacking aren't told apart. Wavenumbers are with the slab held still, so by the reduced mass the stretch of a bond to one of its atoms is too low, by up to about half where that atom is much the lighter.", "search": "The learned potential PET-MAD relaxed 112 starts, which were made by docking it at random sites. It then tried 96 changes to the lowest. Another learned potential relaxed 144 more starts. DFT relaxed 5 of the proposed structures.", "known_errors": ["Against 9 binding energies of H, O and small molecules on Ru, Rh and Ir, derived from measurements, the mean absolute error was 0.33 eV (29% of the mean size) in rev-vdW-DF2, 0.49 (43%) in r²SCAN+rVV10, 0.33 (29%) in optB88-vdW and 0.29 (25%) in RPBE. In rev-vdW-DF2, all of them were too strong. RPBE's error is mostly that of NH₃ and two alkanes, which it binds too weakly or not at all. In rev-vdW-DF2, 7 differences between them of over 0.2 eV (0.61 on average) were 25% off, and 100% had the right sign. So rev-vdW-DF2 missed our pass mark (0.2 eV and 25%, with differences under 50% off and 85% right in sign). Trends between faces are barely tested. No measured case had a halogen, a precursor or a large ligand, or was on Mo or a compound.", "A random 75 early fragments were searched again, about three times as hard and from another seed. In rev-vdW-DF2 that found a state over 0.1 eV lower (3% of a mean formation energy) in 6 of them, by at most 0.8 eV. The larger ones among them had had about 50 to 65 starts on PET-MAD, where later ones have 112."], "first_starts_that_became_something_else_on_PET-MAD": {"SiOC(CH3)(CHC(CH3)(O))* + I*": 14, "cyclo[C(CH3)CHC(CH3)OSiIO]*": 8, "cyclo[C(CH3)(CHC(CH3)(O))OSiI]*": 3, "acac* + SiI*": 3, "others": 6}, "formation_energy_eV": {"reaction": "5 CH4(g) + 2 H2O(g) + SiH4(g) + HI(g) → SiIOC(CH3)(CHC(CH3)(O))* + 11 H2(g)", "rev-vdW-DF2": 1.28, "r²SCAN+rVV10": 1.65, "optB88-vdW": 1.28, "RPBE": 4.61, "range": "3.33 eV, 151% of their mean size (0.37 eV without RPBE)", "signs": "agree"}, "in_rev-vdW-DF2": {"bonded": "C to 1 Co (×2); O to 1 Si; Si to 2 Co and 2 Si; I to 1 Co and 1 Si", "bonds_to_the_slab_Å": {"C5–Co(s)": [2.05], "O6–Si(s)": [1.72], "C7–Co(s)": [2.16], "Si15–Co(s)": [2.21, 2.33], "Si15–Si(s)": [2.61, 2.86], "I16–Co(s)": [2.6], "I16–Si(s)": [3.02]}, "own_bonds_Å": {"C1–C5": 1.5, "C5–O6": 1.4, "C5–C7": 1.46, "C7–C9": 1.39, "C9–C10": 1.49, "C9–O14": 1.35, "O14–Si15": 1.72, "Si15–I16": 2.87}, "bader_charge_e": -0.77, "bader_charges_e": {"C1": 0.03, "C5": 0.39, "O6": -1.3, "C7": -0.1, "C9": 0.57, "C10": 0.0, "O14": -1.36, "Si15": 1.05, "I16": -0.27}, "work_function_eV": {"clean": 4.79, "with_it": 4.43}, "d_band_centre_of_the_bonded_atoms_when_clean_eV": -1.12, "largest_move_of_a_slab_atom_Å": 0.23, "poses_and_their_eV_above_it_on_the_structures_mesh": [["C to 1 Co (×2); O to 1 Si; Si to 2 Co and 2 Si; I to 1 Co and 1 Si", 0.0], ["O to 1 Si; C to 1 Co (×2); Si to 2 Co and 2 Si; I to 1 Co and 1 Si", 0.04], ["C to 1 Co (×2); O to 1 Si; Si to 2 Co and 3 Si; I to 1 Co", 0.04], ["C to 1 Co (×2); O to 1 Si; Si to 2 Co and 2 Si; I to 1 Co", 0.11]], "structure_Å": "C1 0.00 0.00 2.63; H2 0.24 -0.52 3.57; H3 -0.47 0.97 2.85; H4 -0.72 -0.63 2.08; C5 1.28 0.16 1.85; O6 1.92 -1.07 1.67; C7 2.23 1.22 2.16; H8 3.27 0.89 2.20; C9 2.04 2.52 2.61; C10 3.22 3.31 3.06; H11 3.60 3.94 2.21; H12 2.94 4.00 3.87; H13 4.04 2.67 3.37; O14 0.84 3.13 2.66; Si15 0.23 4.12 1.39; I16 1.43 6.51 2.42; Co(s) 1.49 1.25 0.12; Si(s) 2.61 -1.04 0.09; Co(s) 1.00 3.74 -0.77; Si(s) -0.08 5.95 -0.78; Si(s) -0.64 2.11 -0.03; Co(s) -1.49 4.29 0.01; Si(s) 2.64 5.25 -0.04; Co(s) 1.60 7.34 -0.04"}, "run_times": ["a search for a fragment's poses with the learned potential PET-MAD (112 atoms): 1,088 s on 16 vCPUs (AMD EPYC).", "relaxations with a learned potential, and not DFT (112 atoms): 16 s on one shared H100.", "rev-vdW-DF2 relaxation of a slab, 6 runs (96 to 112 atoms): 26 to 439 s each on 16 vCPUs (AMD EPYC, Intel Xeon).", "rev-vdW-DF2 single point on a slab, with a search for lower electronic states, 3 runs (96 to 112 atoms): 18 to 479 s each on 16 vCPUs (AMD EPYC).", "r²SCAN+rVV10 single point on a slab, with a search for lower electronic states, 2 runs (96 to 112 atoms): 173 to 178 s each on 16 vCPUs (AMD EPYC).", "optB88-vdW single point on a slab, with a search for lower electronic states, 2 runs (96 to 112 atoms): 42 to 69 s each on 16 vCPUs (AMD EPYC).", "RPBE single point on a slab, with a search for lower electronic states, 2 runs (96 to 112 atoms): 36 to 48 s each on 16 vCPUs (AMD EPYC).", "rev-vdW-DF2 force constants of an adsorbate by finite differences in the DFT code, 3 runs (112 atoms): 666 to 954 s each on 16 vCPUs (AMD EPYC, Intel Xeon)."]}